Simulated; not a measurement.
{"formula": "Zr2ZnSb", "space_group": "P2_1/m", "property": "relaxed structure and formation energy", "method": {"name": "r²SCAN", "program": "dft", "known_error": "On compounds other than oxides and halides in our tests, it missed measured formation enthalpies by 0.06 eV per atom and volumes by 1.6% on average. Its competing phases and elements may have used any of our builds. Put on one zero, their energies agreed within 0.13 meV per atom in nine of ten, but about one magnetic run in fifty ended in another state."}, "notes": ["A learned potential took the relaxation's first steps, and DFT finished it. No distortion of lower symmetry was looked for, except any that an order of spins or orbitals brings, so the crystal may be unstable against one.", "The values with spin–orbit coupling rest on a further run, with no atom moved. All the others leave it out.", "The hull is built from a list of measured and predicted phases of these elements, in the same method. Most of those were relaxed by a learned potential and then loosely by DFT, which in a few left the potential's cell as it was.", "In our tests the cohesive energies of 22 transition metals missed by 0.4 eV per atom on average, and a compound carries its elements' errors in proportion.", "The states at the Fermi level are averaged over about 0.1 eV.", "A label such as Zr1 counts that element's sites, in the structure's order.", "The formation energy is relative to ω-Zr (lower in r²SCAN than its usual form), hcp Zn and rhombohedral Sb.", "Our list of phases has no other structure of this formula, so none was compared."], "structure": {"cell": {"a": 5.628, "b": 3.976, "c": 7.919, "beta": 110.63}, "sites": [["Zr", "2e", 0.2007, 0.25, 0.4333], ["Zr", "2e", 0.2159, 0.25, 0.9221], ["Zn", "2e", 0.6831, 0.25, 0.2949], ["Sb", "2e", 0.6613, 0.25, 0.7881]], "relaxed_in": "r²SCAN", "before_relaxation": {"source": "a calculated one from the Alexandria database", "space_group": "P2_1/m", "cell": {"a": 5.655, "b": 4.017, "c": 7.898, "beta": 110.38}, "sites": [["Zr", "2e", 0.2011, 0.25, 0.4323], ["Zr", "2e", 0.2131, 0.25, 0.9223], ["Zn", "2e", 0.6848, 0.25, 0.2957], ["Sb", "2e", 0.6604, 0.25, 0.7885]]}}, "values": {"formation_energy_eV_per_atom": -0.618, "energy_above_hull_meV_per_atom": 85, "cohesive_energy_eV_per_atom": 4.47, "band_gap_eV": 0.0, "states_at_fermi_level_per_eV_per_atom": 0.49, "unenhanced_sommerfeld_coefficient_mJ_per_K2_per_mol_of_atoms": 1.16, "density_g_per_cm3": 7.4, "volume_Å3_per_atom": 20.73, "magnetic_order": "none", "formation_energy_with_spin_orbit_eV_per_atom": -0.618, "band_gap_with_spin_orbit_eV": 0.0, "states_at_fermi_level_with_spin_orbit_per_eV_per_atom": 0.49, "dimensions_of_bonding": 3, "is_polar": false, "nearest_neighbours_Å": {"Zn–Sb": 2.69, "Zr–Zn": 2.73}, "neighbours": {"Zr1": "4 Zn (1 at 2.73, 2 at 2.83 and 1 at 3.27 Å), 3 Sb (2 at 2.93 and 1 at 3.08 Å) and 6 Zr (2 at 3.44, 2 at 3.57 and 2 at 3.73 Å)", "Zr2": "3 Zn (2 at 2.81 and 1 at 3.19 Å), 4 Sb (1 at 2.92, 2 at 2.93 and 1 at 3.05 Å) and 6 Zr (2 at 3.57, 2 at 3.59 and 2 at 3.67 Å)", "Zn": "2 Sb at 2.69 Å and 7 Zr (5 at 2.73 to 2.83 and 2 at 3.19 to 3.27 Å)", "Sb": "2 Zn at 2.69 Å and 7 Zr at 2.92 to 3.08 Å"}, "shortest_distances_of_other_pairs_Å": {"Zn–Zn": 3.98, "Sb–Sb": 3.98}, "lowest_mixture_of_other_formulas": [{"formula": "Zr5ZnSb3", "space_group": "P6_3/mcm", "share_of_atoms": 0.75, "formation_energy_eV_per_atom": -0.812, "structure_is_from": "the Materials Project"}, {"formula": "ZrZn2", "space_group": "Fd-3m", "share_of_atoms": 0.25, "formation_energy_eV_per_atom": -0.374, "structure_is_from": "the Materials Project"}], "energy_above_that_mixture_meV_per_atom": 85}, "notes_on_the_results": {"notes": ["No lower state came from starting with parallel spins."]}, "run_times": {"relaxation_and_ground_state": ["The learned potential PET-MAD, first guess at the structure, which DFT may not use (8 atoms): 10 s on 4 vCPUs (AMD EPYC).", "r²SCAN single point, 4 runs (8 atoms): from 14 s (200 k-points, light settings) to 25 s (200 k-points, spin-polarised, light settings) on 4 vCPUs (Intel Xeon), summing to 73 s.", "r²SCAN single point (8 atoms, 560 k-points): 9 s on 16 vCPUs (Intel Xeon).", "r²SCAN relaxation (8 atoms, 240 k-points, 7 steps): 17 s on 16 vCPUs (Intel Xeon).", "r²SCAN single point with band energies (8 atoms, 270 k-points, bands at 388 k-points): 12 s on 16 vCPUs (Intel Xeon).", "r²SCAN single point with density of states (8 atoms, 120 k-points, 960-point k-mesh for the density of states): 10 s on 16 vCPUs (Intel Xeon).", "r²SCAN+SOC single point with density of states (8 atoms, 120 k-points, 960-point k-mesh for the density of states): 43 s on 16 vCPUs (Intel Xeon).", "Together these used 30 vCPU-minutes."]}}